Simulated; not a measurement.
{"formula": "SrAg2GeSe2S2", "space_group": "C2", "property": "Seebeck coefficient against doping and temperature", "of": {"carriers": "holes"}, "method": {"name": "Boltzmann equation at a constant relaxation time, on r²SCAN's bands with spin–orbit coupling", "program": "The DFT code and BoltzTraP2 26.3.1", "known_error": "In our tests on 18 doped crystals with gaps under 1 eV in r²SCAN, it missed 76 measured coefficients by 24 μV/K in the median, and nine in ten by under 100."}, "notes": ["BoltzTraP2 interpolated the bands from 287 k-points that symmetry leaves distinct, and misses further points near the edges by about 1 meV.", "The undoped values hang on the gap, and the coefficient above all on the assumption that electrons and holes have the same relaxation time. At 300 and 600 K they hold only for a perfect crystal, since a real one's defects can outnumber so few carriers. At 300 K the coefficient can be tens of μV/K off, since the sums count no state over 18 kT from the Fermi level.", "Each mass is that of one parabolic band with as many holes and the same conductivity or Seebeck coefficient. Those are of the holes alone, and count the undoped crystal's own among them.", "The values without an axis are for grains of all orientations side by side. In so low a symmetry the axes are the conductivity's principal ones, which are found anew at each doping and temperature.", "While one sign of carrier conducts, the coefficient depends on how the relaxation time changes with energy, and not on its length. The second set of values has scattering in proportion to the density of states, which in doped crystals missed measurements by more, nearly always falling short, and sometimes had the wrong sign.", "The highest power factor is sought among the dopings of 10¹⁷ to 10²¹ per cm³ that give the coefficient the carriers' own sign, and leave the Fermi level within 0.5 eV of the gap.", "Doping only moves the Fermi level in the static crystal's bands, which is crude at 10²¹ per cm³. Phonon drag and polarons are left out, and whether the crystal can be so doped or so heated isn't calculated.", "The remaining notes are on the crystal's structure and ground state.", "r²SCAN puts Cu's and Ag's filled d levels too high, so such a compound's gap is typically 0.6 to 1.1 eV too narrow, and can close."], "caution": "Some of these results are doubtful; see the notes after them.", "values": {"net_doping_per_cm3": [1e+18, 1e+19, 1e+20, 1e+21], "seebeck_coefficient_microvolt_per_K": {"300 K": [387, 198, 62, null], "600 K": [472, 284, 116, null], "900 K": [185, 328, 158, null]}, "seebeck_coefficient_with_scattering_by_density_of_states_microvolt_per_K": {"300 K": [335, 153, 36, null], "600 K": [418, 232, 73, null], "900 K": [178, 273, 106, null]}, "seebeck_coefficient_by_axis_microvolt_per_K": {"best conducting": {"300 K": [387, 198, 62, null], "600 K": [472, 284, 116, null], "900 K": [179, 328, 158, null]}, "second": {"300 K": [387, 198, 62, null], "600 K": [474, 284, 115, null], "900 K": [245, 330, 157, null]}, "third": {"300 K": [386, 197, 62, null], "600 K": [468, 283, 115, null], "900 K": [74, 323, 158, null]}}, "conductivity_over_relaxation_time_1e18_per_ohm_m_s": {"300 K": [0.068, 0.67, 6.1, null], "600 K": [0.065, 0.64, 6.0, null], "900 K": [0.13, 0.61, 5.7, null]}, "conductivity_over_relaxation_time_by_axis_1e18_per_ohm_m_s": {"best conducting": {"300 K": [0.086, 0.85, 7.8, null], "600 K": [0.082, 0.81, 7.6, null], "900 K": [0.16, 0.78, 7.2, null]}, "second": {"300 K": [0.084, 0.83, 7.7, null], "600 K": [0.081, 0.79, 7.4, null], "900 K": [0.15, 0.76, 7.1, null]}, "third": {"300 K": [0.033, 0.33, 3.0, null], "600 K": [0.032, 0.31, 2.9, null], "900 K": [0.071, 0.3, 2.8, null]}}, "undoped_seebeck_coefficient_microvolt_per_K": {"300 K": -231, "600 K": -98, "900 K": -53}, "undoped_seebeck_coefficient_with_scattering_by_density_of_states_microvolt_per_K": {"300 K": -508, "600 K": -134, "900 K": -16}, "undoped_seebeck_coefficient_by_axis_microvolt_per_K": {"best conducting": {"300 K": -286, "600 K": -113, "900 K": -60}, "second": {"300 K": -81, "600 K": 1, "900 K": 25}, "third": {"300 K": -381, "600 K": -241, "900 K": -175}}, "undoped_conductivity_over_relaxation_time_1e18_per_ohm_m_s": {"300 K": 9e-06, "600 K": 0.0088, "900 K": 0.11}, "undoped_conductivity_over_relaxation_time_by_axis_1e18_per_ohm_m_s": {"best conducting": {"300 K": 1.2e-05, "600 K": 0.011, "900 K": 0.15}, "second": {"300 K": 9.6e-06, "600 K": 0.0094, "900 K": 0.12}, "third": {"300 K": 5.2e-06, "600 K": 0.0054, "900 K": 0.072}}, "undoped_carriers_of_each_sign_per_cm3": {"300 K": 52000000000000.0, "600 K": 5.9e+16, "900 K": 8.8e+17}, "fermi_level_below_the_valence_band_top_eV": {"300 K": [-0.05, 0.02, 0.17, null], "600 K": [-0.16, -0.03, 0.15, null], "900 K": [-0.26, -0.1, 0.12, null]}, "conductivity_mass_in_electron_masses": {"300 K": [0.41, 0.42, 0.46, null], "600 K": [0.44, 0.44, 0.47, null], "900 K": [0.46, 0.47, 0.49, null]}, "seebeck_mass_in_electron_masses": {"300 K": [0.44, 0.44, 0.46, null], "600 K": [0.45, 0.45, 0.46, null], "900 K": [0.46, 0.46, 0.47, null]}, "highest_power_factor_over_relaxation_time_1e10_W_per_m_K2_s": {"300 K": 2.9, "600 K": 8.0, "900 K": 14}, "doping_at_that_power_factor_per_cm3": {"300 K": 3e+19, "600 K": 7e+19, "900 K": 1e+20}, "seebeck_coefficient_at_that_power_factor_microvolt_per_K": {"300 K": 130, "600 K": 134, "900 K": 137}, "gap_of_these_bands_eV": 0.6}, "structure": {"cell": {"a": 10.481, "b": 6.945, "c": 7.131, "beta": 131.74}, "sites": [["Ag", "4c", 0.1929, 0, 0.6766], ["Sr", "2a", 0, 1.0054, 0], ["Ge", "2b", 0, 0.4947, 0.5], ["Se", "4c", 0.1655, 0.6952, 0.8589], ["S", "4c", 0.1682, 0.3133, 0.4857]], "relaxed_in": "r²SCAN", "starting_structure": "a calculated one from the Open Quantum Materials Database"}, "ground_state": {"method": "r²SCAN", "program": "dft", "energy_above_hull_meV_per_atom": 7, "magnetic_order": "none"}, "notes_on_the_results": {"notes": ["The undoped crystal's own electrons and holes change the coefficient by 10 μV/K or more up to 10¹⁸ per cm³ at 900 K, and the second set's often at heavier doping and lower temperature too. Those values hang on the gap, and on giving electrons and holes the same relaxation time. r²SCAN usually makes a gap too narrow. HSE06 gives these bands a gap of 1.09 eV.", "The bands have a gap of 0.60 eV, against a gap of 0.60 eV without spin–orbit coupling.", "Within 0.3 eV of their top, the valence bands have maxima at the zone-boundary point k = (1, 0, 0) (one valley). Here k is in the reciprocal axes of the conventional cell. Valleys with a barrier of under 15 meV between them count as one.", "A null Seebeck coefficient at one doping is where the Fermi level would lie over 0.5 eV beyond the gap, which wasn't calculated."]}, "run_times": {"this_property": ["r²SCAN+SOC single point with band energies, 4 runs (8 atoms, 100 k-points): from 25 s (bands at 99 k-points) to 37 s (bands at 114 k-points) on 16 vCPUs, summing to 2.0 min.", "BoltzTraP2, band interpolation and Boltzmann transport (8 atoms, 6 bands, 287 irreducible k-points): 12 s on 4 vCPUs (AMD EPYC).", "BoltzTraP2, band interpolation and search for valleys (8 atoms, 6 bands, 287 irreducible k-points): 9 s on 4 vCPUs (AMD EPYC).", "Together these used 33 vCPU-minutes."]}}